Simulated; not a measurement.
{"formula": "Tl2BaSn2S4", "space_group": "C2/m", "property": "effective masses", "method": {"name": "r²SCAN+rVV10 without spin–orbit coupling or phonons, as the bare bands' conductivity masses, averaged over each edge's carriers at 300 K", "program": "The DFT code and BoltzTraP2 26.3.1", "known_error": "Without spin–orbit coupling, masses in compounds of Tl, Pb, Bi, Po or At can be far off, and in our tests on two lead chalcogenides were about four times the measured ones or more."}, "notes": ["A carrier's mass is the harmonic mean over directions.", "The distance to the next band is the least at one k-point, among the states within 0.1 eV of the edge.", "Spin–orbit coupling on its heavy atoms can change the masses markedly.", "Coordinates of k are in the reciprocal axes of the conventional cell.", "The remaining notes are on the crystal's structure and ground state.", "Without spin–orbit coupling, a narrow gap in r²SCAN+rVV10 of a compound of Sb, Te, Hg or Tl can be too wide as well as too narrow.", "With spin–orbit coupling a gap in r²SCAN+rVV10 is usually too narrow, so it needn't be nearer the real one than the gap without."], "caution": "Some of these results are doubtful; see the notes after them.", "structure": {"cell": {"a": 18.396, "b": 4.046, "c": 7.98, "beta": 117.49}, "sites": [["Tl", "4i", 0.1047, 0, 0.579], ["Ba", "2a", 0, 0, 0], ["Sn", "4i", 0.2923, 0, 0.899], ["S", "4i", 0.1861, 0, 0.2751], ["S", "4i", 0.4306, 0, 0.1906]], "relaxed_in": "r²SCAN+rVV10", "starting_structure": "a calculated one from the Alexandria database"}, "values": {"electron_mass_mₑ": 0.32, "electron_masses_by_direction_mₑ": {"at 25° from the normal to the bc plane": 0.11, "at 20° from [10−1]": 3.1, "along b": 3.1}, "electron_density_of_states_mass_mₑ": 1.6, "effective_density_of_conduction_states_at_300_K_per_cm3": 5e+19, "conduction_bottom_at": "near k = (1, 0.27, −0.5)", "distance_to_the_next_conduction_band_eV": 0.31, "hole_mass_mₑ": 0.23, "hole_masses_by_direction_mₑ": {"at 24° from the normal to the bc plane": 0.13, "along b": 0.26, "at 21° from [10−1]": 0.75}, "hole_density_of_states_mass_mₑ": 0.43, "effective_density_of_valence_states_at_300_K_per_cm3": 7.1e+18, "valence_top_at": "near k = (1, 0.14, −0.5)", "distance_to_the_next_valence_band_eV": 1.26}, "ground_state": {"method": "r²SCAN+rVV10", "program": "dft", "energy_above_hull_meV_per_atom": 76, "magnetic_order": "none"}, "notes_on_the_results": {"notes": ["HSE06 puts the conduction bottom near k = (1, 0.14, −0.5), so the electrons' masses may differ from these."]}, "run_times": {"this_property": ["r²SCAN+rVV10 single point with band energies, 6 runs (9 atoms, 80 k-points): from 8 s (bands at 58 k-points) to 24 s (bands at 320 k-points) on 16 vCPUs (Intel Xeon), summing to 86 s.", "r²SCAN+rVV10 single point with band energies (9 atoms, 80 k-points, bands at 2 k-points): 22 s on 4 vCPUs (Intel Xeon).", "BoltzTraP2, band interpolation and Boltzmann transport (9 atoms, 3 bands, 643 irreducible k-points): 21 s on 4 vCPUs (AMD EPYC).", "Together these used 26 vCPU-minutes."]}}